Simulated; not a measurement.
{"formula": "BaGa2Al2", "space_group": "P4/nmm", "property": "relaxed structure and formation energy", "method": {"name": "r²SCAN", "program": "dft", "known_error": "On alloys and other crystals with few anions or none in our tests, it missed measured formation enthalpies by 0.05 eV per atom and volumes by 1.5% on average. Its competing phases and elements may have used any of our builds. Put on one zero, their energies agreed within 0.13 meV per atom in nine of ten, but about one magnetic run in fifty ended in another state."}, "notes": ["A learned potential took the relaxation's first steps, and DFT finished it. No distortion of lower symmetry was looked for, except any that an order of spins or orbitals brings, so the crystal may be unstable against one.", "The hull is built from a list of measured and predicted phases of these elements, in the same method. Most of those were relaxed by a learned potential and then loosely by DFT, which in a few left the potential's cell as it was.", "The states at the Fermi level are averaged over about 0.1 eV.", "A label such as Ga1 counts that element's sites, in the structure's order.", "The formation energy is relative to bcc Ba, α-Ga and fcc Al."], "structure": {"origin_choice": 2, "cell": {"a": 4.544, "c": 10.983}, "sites": [["Ba", "2c", 0.25, 0.25, 0.2474], ["Ga", "2a", 0.75, 0.25, 0], ["Ga", "2c", 0.25, 0.25, 0.6319], ["Al", "2b", 0.75, 0.25, 0.5], ["Al", "2c", 0.25, 0.25, 0.873]], "relaxed_in": "r²SCAN", "before_relaxation": {"source": "a calculated one from the Alexandria database", "space_group": "P4/nmm", "origin_choice": 2, "cell": {"a": 4.564, "c": 11.113}, "sites": [["Ba", "2c", 0.25, 0.25, 0.248], ["Ga", "2a", 0.75, 0.25, 0], ["Ga", "2c", 0.25, 0.25, 0.6315], ["Al", "2b", 0.75, 0.25, 0.5], ["Al", "2c", 0.25, 0.25, 0.8726]]}}, "values": {"formation_energy_eV_per_atom": -0.422, "energy_above_hull_meV_per_atom": 16, "cohesive_energy_eV_per_atom": 3.4, "band_gap_eV": 0.0, "states_at_fermi_level_per_eV_per_atom": 0.2, "unenhanced_sommerfeld_coefficient_mJ_per_K2_per_mol_of_atoms": 0.47, "density_g_per_cm3": 4.84, "volume_Å3_per_atom": 22.67, "magnetic_order": "none", "dimensions_of_bonding": 3, "is_polar": false, "nearest_neighbours_Å": {"Ga–Al": 2.65, "Ba–Al": 3.47}, "neighbours": {"Ba": "8 Al (4 at 3.47 and 4 at 3.59 Å) and 8 Ga (4 at 3.48 and 4 at 3.54 Å)", "Ga1": "4 Al at 2.67 Å, 4 Ga at 3.21 Å and 4 Ba at 3.54 Å [distorted cuboctahedron]", "Ga2": "5 Al (1 at 2.65 and 4 at 2.69 Å) and 4 Ba at 3.48 Å", "Al1": "4 Ga at 2.69 Å, 4 Al at 3.21 Å and 4 Ba at 3.59 Å [distorted cuboctahedron]", "Al2": "5 Ga (1 at 2.65 and 4 at 2.67 Å) and 4 Ba at 3.47 Å"}, "lowest_mixture_of_other_formulas": [{"formula": "Ba2Ga3Al5", "space_group": "Ibam", "share_of_atoms": 0.75, "formation_energy_eV_per_atom": -0.394, "structure_is_from": "Alexandria"}, {"formula": "Ba2Ga7Al", "space_group": "P-4m2", "share_of_atoms": 0.25, "formation_energy_eV_per_atom": -0.487, "structure_is_from": "Alexandria"}], "energy_above_that_mixture_meV_per_atom": -5}, "notes_on_the_results": {"notes": ["The crystal lies 16 meV per atom above another structure of this formula, one from the Materials Project in space group I4/mmm. That structure has a formation energy of −0.438 eV per atom and 22.5 Å³ per atom, and is listed with 5 atoms in its primitive cell. On its own mesh of k-points, that structure's gap is zero in r²SCAN.", "No moments survive from a start with parallel spins.", "Its electrons could fill whole bands, but these overlap the next by at least 0.71 eV."]}, "run_times": {"relaxation_and_ground_state": ["The learned potential PET-MAD, first guess at the structure, which DFT may not use (10 atoms): 17 s on 4 vCPUs (AMD EPYC).", "r²SCAN single point, 4 runs (10 atoms): from 8 s (144 k-points, light settings) to 15 s (75 k-points, spin-polarised) on 4 vCPUs (Intel Xeon), summing to 49 s.", "r²SCAN relaxation (10 atoms, 192 k-points, 5 steps): 12 s on 16 vCPUs (Intel Xeon).", "r²SCAN single point with band energies (10 atoms, 196 k-points, bands at 121 k-points): 8 s on 16 vCPUs (Intel Xeon).", "Together these used 9.7 vCPU-minutes."]}}